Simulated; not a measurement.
{"formula": "Ca3AsCl3", "space_group": "Pm-3m", "property": "point defect", "of": {"defect": "Cl vacancy"}, "method": {"name": "r²SCAN+rVV10 supercell at one k-point, searched from several starting structures in PBEsol, corrected for its size, and set against HSE06's band edges", "program": "VASP 6.6.1, with our DFT code for the band edges and the permittivity, and pydefect 0.10.1 for the correction", "known_error": "Seven anion vacancies' levels were 0.6 eV from measured ones on average; formation energies were 0.5 eV off for Schottky and Frenkel pairs, nearly all in halides, and a like calculation of neutral oxygen vacancies was 0.8 eV off."}, "notes": ["The remaining notes are on the crystal's structure and ground state.", "The gap in r²SCAN+rVV10 is typically 20 to 30% too narrow, by our tests."], "caution": "Some of these results are doubtful; see the notes after them.", "structure": {"cell": {"a": 5.716}, "sites": [["Ca", "3c", 0, 0.5, 0.5], ["As", "1b", 0.5, 0.5, 0.5], ["Cl", "3d", 0.5, 0, 0]], "relaxed_in": "r²SCAN+rVV10", "starting_structure": "a calculated one from the Materials Project"}, "values": {"host_band_gap_eV": 2.73, "stable_charges": [1, 0], "transition_levels": [{"charges": "+1/0", "above_valence_band_eV": 1.57, "below_conduction_band_eV": 1.16}], "formation_energy_with_fermi_level_at_valence_band_top_eV": {"+1": -0.8, "0": 0.77, "-1": 3.54}, "formation_energy_with_fermi_level_in_mid_gap_eV": 0.56, "growth_for_these_energies": {"favours_the_defect": "most", "chemical_potentials_from_elements_at_0_K_eV": {"Cl": -4.3}, "in_equilibrium_with": ["elemental Ca", "solid Ca₂AsCl from Alexandria"]}, "opposite_growth": {"chemical_potentials_from_elements_at_0_K_eV": {"Cl": -2.97}, "in_equilibrium_with": ["solid CaCl₂ (structure by analogy)", "solid CaAsCl (structure by analogy)"], "adds_to_formation_energy_eV": 1.33}, "unpaired_electrons": {"+1": 0, "0": 1}, "capture_of_a_carrier": {"charge_before": 0, "captures": "hole", "zero_phonon_line_eV": 1.57, "relaxation_energy_eV": 0.68, "mean_phonon_energy_meV": 24, "huang_rhys_factor": 27.8, "classical_barrier_to_nonradiative_capture_eV": 0.29, "emission_peak_if_radiative_eV": 0.89, "emission_width_at_300_K_eV": 0.46}}, "ground_state": {"method": "r²SCAN+rVV10", "program": "our DFT code", "energy_above_hull_meV_per_atom": 0, "magnetic_order": "none"}, "notes_on_the_results": {"notes": ["Charges from +1 to −1 were calculated, in a supercell of 56 atoms whose images lie 11.4 Å apart. There, at one k-point, VASP relaxed seven defect structures with PBEsol, and then, with r²SCAN+rVV10, the best at each charge that the defect held. A relaxation stops, often at its first step in the second functional, once it is predicted to gain under 4 meV more in the first or 8 meV in the second, and that gain is counted. One that runs out of steps may have up to 50 meV left. The size correction (after Kumagai and Oba) uses a static permittivity of 9.4.", "Aligned by the mean electrostatic potential, HSE06's valence-band top lies 0.29 eV below r²SCAN+rVV10's, and its conduction-band bottom 0.31 eV above r²SCAN+rVV10's, whose gap is 2.12 eV with the supercell's settings. Unless it is said below, a deep level stays put while those edges move, so its depth changes by that edge's shift.", "No negative state was found to be stable in the gap (though the crossing (0/−1) lies only 0.04 eV inside the conduction band).", "At a charge of +1, its 4 nearest Ca (at first 2.86 Å away) move about 0.15 Å outwards. At a charge of 0, with one unpaired electron and 69% of the atoms' spin on four Ca, its 4 nearest Ca (at first 2.86 Å away) move by under 0.05 Å on average.", "At a charge of 0 the defect can capture a hole from the valence-band top, which frees 1.57 eV. The atoms then move, by 2.5 amu^½ Å in mass-weighted distance, and give 0.68 eV to phonons, so the emission peaks at 0.89 eV. Of that relaxation, 0.23 eV is the correction for the cell's size, mostly for the ions' polarisation beyond it. The motion and its forces are only those within the cell. By the forces that set off that motion, the phonons' mean energy is 24 meV, and so the Huang–Rhys factor is 28. That makes the band 0.30 eV wide at half its height in the cold, and 0.46 eV at 300 K. The two states' parabolas cross 0.29 eV up, which is the classical barrier to capture without light. Any error in HSE06's gap passes into these energies. Stiff modes rule the phonons' mean energy, so the Huang–Rhys factor is a lower bound. In our tests in GaN, this method's emission peaks were 0.15 to 0.9 eV too low.", "Cl₂ is taken as no richer than at 1000 K and 1 bar, and all else is at 0 K. With the Fermi level less than 0.80 eV above the valence-band top its energy is below zero, so it would form until it had pushed the Fermi level back.", "HSE06 often makes so wide a gap too narrow, by a few tenths of an eV or, in the widest, by over 2 eV, so levels may lie further from one edge or both than is given, and one just inside the true gap may be missed. The edges' error also passes into the formation energies of charged states, and of those with a shallow or localised carrier."]}, "run_times": {"this_property": ["Our DFT code, r²SCAN single point, 2 runs (7 atoms): 3 s (54 k-points) and 5 s (256 k-points) on 4 vCPUs (Intel Xeon).", "Our DFT code, r²SCAN single point with band energies, 3 runs (7 atoms): from 3 s (54 k-points, bands at 3 k-points) to 6 s (54 k-points, bands at 36 k-points) on 4 vCPUs (Intel Xeon), summing to 13 s.", "Our DFT code, HSE06 single point (7 atoms, 54 k-points): 40 s on 16 vCPUs (Intel Xeon).", "Our DFT code, r²SCAN DFPT Γ-point phonons, permittivity and Born charges with their ground state (7 atoms, 5×5×5 k-mesh, 6×6×6 k-mesh for the field's response in a reduced basis): 52 s on 16 vCPUs (Intel Xeon).", "pydefect, finite-size charge corrections, 8 runs: 2 to 3 s each on 4 vCPUs (AMD EPYC), summing to 20 s.", "Its runs, timed or not, include those on the perfect crystal, and any on an element, but not those behind its hull of competing phases."]}}